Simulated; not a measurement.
{"material": "amorphous Si₀.₇Ho₀.₃O₁.₈₅ on GaN", "family": "amorphous insulators on GaN and silicon carbide", "design": {"channel": "GaN", "host": "Si", "guest": "Ho", "share": 0.3, "nitrogen": 0}, "what": "one cell of amorphous Si₀.₇Ho₀.₃O₁.₈₅", "formula": "Ho12O74Si28", "method": "Quenched from the melt with the learned potential PET-MAD, which also gave the vibrations, and relaxed with its cell in r²SCAN (our DFT code). The gap with vibrations is from one snapshot, so its difference from the gap at rest is noisy. A gap is at Γ. It passes over one filled level for every 20 anions, and up to as many empty ones that are spread over fewer than ten atoms. The optical permittivity is from r²SCAN in VASP.", "check_against_measurements": {"summary": "Barriers for holes were compared with 18 photoemission values from three groups, mostly of simple oxides on GaN. A change of insulator within one group's values was 0.63 eV off, against 1.03 eV for predicting no change, but among the metal oxides alone it was hardly better than predicting no change. Barriers for electrons failed the same check (1.6 eV off, no better than no change), and oxynitrides, the interface's own dipole and the other properties are unchecked.", "properties": {"barrier for holes": {"bar": "missed, with an error in a change of 0.63 eV, where 0.5 was allowed and predicting no change gives 1.03", "least_change_taken_as_resolved": "0.65 eV"}}, "failed": {"barrier for electrons": "an error in a change of 1.63 eV, against a bar of 0.50 and 1.60 for predicting no change"}}, "known_limit": "Against 12 measured cases on GaN and SiC, ten of this method's conduction edges were within about 0.8 eV, as often high as low. MgO's was about 3 eV too low, and that of an oxide of Al and Ti 1.5 eV too high. So a change in the barrier for electrons between insulators was no better than predicting none. Where our DFT code holds a lanthanide's 4f shell in the core, it uses pslibrary's PAW files with an added f projector. That projector was set by agreement with VASP, so a repeat in VASP isn't wholly independent.", "caveats": ["The learned potential treated Ho as Y. DFT has Ho with its 4f shell in the core, so the edges leave out any 4f levels.", "By our own rule, a cell is partly crystallised if its cations' strongest Bragg peak is over half a perfect crystal's. Glassy ones have 0.15 to 0.4 of it, and some lie between.", "The hybrid's gaps of these glasses can miss those of real films by about 2 eV either way. Silica's is 9.9 eV against a measured 8.9 (Afanas'ev and Stesmans, 2000), and MgO's barriers on GaN are 2.3 eV for holes and 0.1 for electrons, against a measured 1.2 and 2.8 (Supardan and colleagues, 2019)."], "quench_ps": 14.1, "partly_crystallised": false, "density_g_cm3": 3.985, "optical_permittivity_zz": 2.532, "gap_ev": {"r2scan": 4.988, "hse06": 6.082, "dielectric_dependent_pbe0": 8.275, "dielectric_dependent_pbe0_with_vibrations": 8.03}, "cations": {"Ho": {"anions_around": 6.333, "median_bond_angstrom": 2.31}, "Si": {"anions_around": 4.036, "median_bond_angstrom": 1.622}}, "largest_force_left_ev_angstrom": 0.034, "structure_from_learned_potential": {"lattice_angstrom": [[11.859, 0.0, 0.0], [0.0, 11.859, 0.0], [0.0, 0.0, 11.859]], "sites_fractional": [["O", 0.3868, 0.4405, 0.2192], ["O", 0.9887, 0.1146, 0.4882], ["O", 0.6747, 0.5543, 0.4288], ["O", 0.5552, 0.9467, 0.3988], ["Si", 0.2546, 0.5307, 0.4535], ["Si", 0.9892, 0.0281, 0.5963], ["Ho", 0.1043, 0.76, 0.5591], ["Si", 0.7645, 0.5601, 0.526], ["O", 0.1766, 0.3413, 0.1727], ["O", 0.1978, 0.4672, 0.5604], ["O", 0.2255, 0.6637, 0.4556], ["Si", 0.9061, 0.6262, 0.9257], ["O", 0.7229, 0.6206, 0.6439], ["O", 0.2286, 0.1211, 0.2053], ["O", 0.0957, 0.0557, 0.6807], ["Si", 0.1139, 0.8468, 0.2687], ["Ho", 0.6084, 0.743, 0.7518], ["O", 0.0359, 0.5851, 0.9043], ["O", 0.3921, 0.5289, 0.4759], ["Ho", 0.0144, 0.4523, 0.5691], ["O", 0.8389, 0.6089, 0.8088], ["Si", 0.7703, 0.029, 0.0276], ["O", 0.4867, 0.0817, 0.8459], ["Si", 0.6113, 0.1286, 0.837], ["O", 0.2005, 0.7524, 0.2199], ["O", 0.4519, 0.4123, 0.846], ["Si", 0.4207, 0.9985, 0.7542], ["O", 0.6881, 0.0996, 0.9444], ["O", 0.2099, 0.7448, 0.9943], ["O", 0.3971, 0.3108, 0.6195], ["O", 0.7171, 0.9702, 0.542], ["O", 0.2355, 0.5758, 0.7955], ["O", 0.5728, 0.8061, 0.1431], ["Si", 0.9696, 0.334, 0.7851], ["O", 0.3862, 0.6976, 0.1183], ["O", 0.268, 0.8015, 0.6248], ["O", 0.0478, 0.8987, 0.1627], ["O", 0.1856, 0.9457, 0.3398], ["O", 0.7553, 0.7016, 0.1448], ["Si", 0.4744, 0.987, 0.2998], ["Si", 0.1025, 0.5575, 0.7892], ["Si", 0.7738, 0.5126, 0.7374], ["O", 0.6411, 0.3826, 0.979], ["Si", 0.6743, 0.7803, 0.0551], ["O", 0.8041, 0.4464, 0.6095], ["O", 0.4423, 0.0429, 0.6301], ["O", 0.9762, 0.2304, 0.8718], ["O", 0.6485, 0.4789, 0.7803], ["Si", 0.6911, 0.3599, 0.1017], ["O", 0.7332, 0.8082, 0.3953], ["Si", 0.5807, 0.3878, 0.8581], ["Si", 0.0073, 0.1293, 0.9559], ["Si", 0.6736, 0.2729, 0.4116], ["O", 0.6392, 0.7229, 0.9399], ["O", 0.0325, 0.2, 0.2736], ["O", 0.5511, 0.3264, 0.3883], ["O", 0.679, 0.0854, 0.7257], ["Si", 0.462, 0.764, 0.2105], ["Ho", 0.5204, 0.5015, 0.3307], ["O", 0.88, 0.5506, 0.2362], ["Si", 0.6464, 0.8738, 0.4736], ["Si", 0.7879, 0.5684, 0.1366], ["O", 0.7422, 0.8986, 0.0358], ["Ho", 0.8662, 0.7154, 0.334], ["O", 0.6764, 0.4873, 0.1644], ["O", 0.2046, 0.4769, 0.3376], ["O", 0.821, 0.3293, 0.1227], ["Si", 0.0603, 0.2018, 0.4133], ["O", 0.8921, 0.5944, 0.4807], ["O", 0.7547, 0.0861, 0.1492], ["O", 0.0272, 0.3313, 0.4321], ["Si", 0.1544, 0.9888, 0.7842], ["Ho", 0.3663, 0.4687, 0.6912], ["O", 0.8437, 0.543, 0.0159], ["O", 0.0669, 0.1863, 0.0618], ["Ho", 0.3053, 0.7546, 0.796], ["O", 0.9011, 0.0478, 0.9854], ["O", 0.6584, 0.2302, 0.5415], ["O", 0.4031, 0.8853, 0.2462], ["O", 0.5373, 0.0605, 0.2046], ["Si", 0.7537, 0.9801, 0.6716], ["Ho", 0.777, 0.2468, 0.6687], ["Si", 0.6469, 0.1415, 0.2109], ["Ho", 0.4051, 0.7232, 0.5229], ["Ho", 0.4639, 0.1907, 0.5263], ["Si", 0.2547, 0.4532, 0.2105], ["O", 0.9887, 0.8994, 0.5658], ["O", 0.7873, 0.3423, 0.3894], ["O", 0.0752, 0.4198, 0.7726], ["O", 0.0326, 0.7865, 0.3613], ["Ho", 0.9148, 0.37, 0.272], ["O", 0.6129, 0.2628, 0.1576], ["O", 0.8462, 0.3937, 0.8029], ["Si", 0.1328, 0.2129, 0.1757], ["O", 0.7406, 0.8727, 0.7465], ["O", 0.2142, 0.5533, 0.1245], ["O", 0.2876, 0.0086, 0.7931], ["O", 0.4794, 0.6913, 0.3235], ["O", 0.4583, 0.8694, 0.7841], ["Ho", 0.0574, 0.8518, 0.9865], ["O", 0.4384, 0.6501, 0.6949], ["O", 0.9139, 0.7523, 0.968], ["O", 0.3788, 0.0687, 0.3632], ["O", 0.6224, 0.2629, 0.8041], ["Si", 0.2499, 0.6857, 0.1108], ["O", 0.1916, 0.1597, 0.4194], ["O", 0.0968, 0.0396, 0.9032], ["Si", 0.2445, 0.0672, 0.3311], ["O", 0.6832, 0.1551, 0.3404], ["O", 0.8713, 0.0596, 0.6668], ["O", 0.5737, 0.7983, 0.5606], ["O", 0.9611, 0.2864, 0.6576], ["O", 0.1278, 0.8565, 0.802], ["O", 0.05, 0.614, 0.6752]]}, "structure_after_r2scan": {"lattice_angstrom": [[11.616, -0.037, -0.038], [-0.037, 11.872, 0.261], [-0.038, 0.261, 11.941]], "sites_fractional": [["O", 0.3896, 0.4438, 0.2195], ["O", 0.9841, 0.1151, 0.4859], ["O", 0.6851, 0.5612, 0.4138], ["O", 0.5606, 0.9359, 0.3928], ["Si", 0.2583, 0.5284, 0.4557], ["Si", 0.9906, 0.0279, 0.5956], ["Ho", 0.097, 0.7548, 0.5494], ["Si", 0.7682, 0.5574, 0.5186], ["O", 0.1751, 0.3451, 0.1775], ["O", 0.2019, 0.4613, 0.5636], ["O", 0.2255, 0.6598, 0.457], ["Si", 0.8953, 0.631, 0.9172], ["O", 0.724, 0.6187, 0.631], ["O", 0.233, 0.1245, 0.2079], ["O", 0.0995, 0.0603, 0.6768], ["Si", 0.1086, 0.8452, 0.2671], ["Ho", 0.6122, 0.7373, 0.7533], ["O", 0.0244, 0.5866, 0.8915], ["O", 0.3985, 0.5291, 0.4768], ["Ho", 0.016, 0.4473, 0.5634], ["O", 0.8156, 0.6145, 0.8073], ["Si", 0.7748, 0.0312, 0.0382], ["O", 0.4916, 0.0696, 0.8546], ["Si", 0.615, 0.1257, 0.8446], ["O", 0.1981, 0.7524, 0.2236], ["O", 0.4459, 0.4048, 0.8522], ["Si", 0.4279, 0.9956, 0.7565], ["O", 0.6932, 0.1062, 0.9543], ["O", 0.1994, 0.7485, 0.998], ["O", 0.4093, 0.3173, 0.6254], ["O", 0.7099, 0.9759, 0.5473], ["O", 0.2329, 0.5808, 0.7929], ["O", 0.5713, 0.8113, 0.1431], ["Si", 0.9699, 0.3363, 0.7858], ["O", 0.383, 0.7014, 0.1206], ["O", 0.2634, 0.7984, 0.6183], ["O", 0.04, 0.8941, 0.1593], ["O", 0.179, 0.9441, 0.3374], ["O", 0.7537, 0.7017, 0.146], ["Si", 0.4739, 0.9839, 0.3003], ["Si", 0.0984, 0.5568, 0.7839], ["Si", 0.7689, 0.5127, 0.73], ["O", 0.6468, 0.3845, 0.9746], ["Si", 0.672, 0.7838, 0.0556], ["O", 0.7982, 0.442, 0.6045], ["O", 0.4527, 0.0504, 0.6356], ["O", 0.9675, 0.2306, 0.8739], ["O", 0.6398, 0.4745, 0.7693], ["Si", 0.6933, 0.3616, 0.0996], ["O", 0.7464, 0.809, 0.4127], ["Si", 0.5786, 0.3836, 0.8573], ["Si", 0.0125, 0.1313, 0.9578], ["Si", 0.675, 0.2712, 0.4108], ["O", 0.6362, 0.7282, 0.9428], ["O", 0.0317, 0.1993, 0.272], ["O", 0.551, 0.3289, 0.3899], ["O", 0.6848, 0.0833, 0.7368], ["Si", 0.4591, 0.7672, 0.2112], ["Ho", 0.5212, 0.505, 0.3312], ["O", 0.8834, 0.5506, 0.2325], ["Si", 0.6509, 0.8733, 0.48], ["Si", 0.7874, 0.5695, 0.1347], ["O", 0.7448, 0.9011, 0.0394], ["Ho", 0.8592, 0.7108, 0.3301], ["O", 0.6745, 0.4859, 0.1608], ["O", 0.2086, 0.4757, 0.3414], ["O", 0.8259, 0.3321, 0.1238], ["Si", 0.0611, 0.2006, 0.4106], ["O", 0.9004, 0.5882, 0.4753], ["O", 0.7585, 0.083, 0.1589], ["O", 0.0326, 0.33, 0.429], ["Si", 0.1552, 0.9916, 0.7833], ["Ho", 0.3664, 0.4691, 0.6973], ["O", 0.8394, 0.5475, 0.0143], ["O", 0.0773, 0.1903, 0.0579], ["Ho", 0.3007, 0.757, 0.7885], ["O", 0.9086, 0.0469, 0.9964], ["O", 0.6611, 0.2267, 0.5416], ["O", 0.3989, 0.8862, 0.2456], ["O", 0.535, 0.0617, 0.2043], ["Si", 0.7532, 0.9802, 0.6747], ["Ho", 0.7748, 0.2462, 0.6717], ["Si", 0.6476, 0.1413, 0.2137], ["Ho", 0.4059, 0.72, 0.5247], ["Ho", 0.4621, 0.1992, 0.5287], ["Si", 0.2547, 0.4556, 0.214], ["O", 0.9931, 0.9001, 0.5685], ["O", 0.7901, 0.3414, 0.3848], ["O", 0.0816, 0.4173, 0.7772], ["O", 0.0272, 0.7825, 0.3618], ["Ho", 0.9201, 0.3732, 0.2694], ["O", 0.6139, 0.2622, 0.1554], ["O", 0.8477, 0.402, 0.7989], ["Si", 0.1348, 0.2156, 0.1757], ["O", 0.7432, 0.8674, 0.7461], ["O", 0.208, 0.5568, 0.1292], ["O", 0.2918, 0.0047, 0.7905], ["O", 0.4795, 0.6916, 0.3242], ["O", 0.4616, 0.8636, 0.7803], ["Ho", 0.0498, 0.8557, 0.9836], ["O", 0.4375, 0.648, 0.6948], ["O", 0.9069, 0.7556, 0.9568], ["O", 0.3801, 0.0608, 0.3677], ["O", 0.6222, 0.2602, 0.8065], ["Si", 0.244, 0.6896, 0.1142], ["O", 0.1935, 0.1546, 0.4196], ["O", 0.0999, 0.0448, 0.8996], ["Si", 0.2444, 0.0639, 0.3326], ["O", 0.6789, 0.1546, 0.3434], ["O", 0.8732, 0.0588, 0.6668], ["O", 0.5739, 0.7962, 0.5657], ["O", 0.961, 0.2895, 0.6607], ["O", 0.1253, 0.8602, 0.8042], ["O", 0.0437, 0.6072, 0.6664]]}, "run_times": ["r²SCAN and HSE06 on the channel's crystal in our DFT code (4 atoms): 11 s on 16 vCPUs (Intel Xeon).", "melt, quench and vibrations of the glass with PET-MAD, 6 runs (114 atoms): 1,840 to 2,635 s each on 4 vCPUs (AMD EPYC).", "r²SCAN relaxation of the glass in our DFT code, 6 runs (114 atoms): 258 to 457 s each on 16 vCPUs (Intel Xeon).", "levels of the glass in our DFT code, once with HSE06 and twice with dielectric-dependent PBE0, 6 runs (114 atoms): 359 to 662 s each on 16 vCPUs (Intel Xeon).", "melt and quench of the insulator on the channel with PET-MAD, 10 runs (291 atoms): 705 to 2,566 s each on 16 vCPUs (AMD EPYC, Intel Xeon).", "r²SCAN relaxation of the stack in our DFT code, 10 runs (381 atoms): 443 to 1,013 s each on 16 vCPUs (Intel Xeon)."]}